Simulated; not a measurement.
{"formula": "HgZn2S3", "space_group": "Fdd2", "property": "surface energy and band edges", "of": {"face": "(0 1 0)", "termination": "HgZnS2, with S at 1.73 Å beneath it as cut"}, "method": {"name": "r²SCAN on a slab, with HSE06 for the band edges that are marked so", "program": "dft", "known_error": "In our tests on ten faces, ionisation energies were on average 0.4 eV off in HSE06 and 0.8 in r²SCAN, and up to 1.1 and 1.7 too low (MgO), and seven faces' affinities 0.3 and 0.4 eV off on average, and up to 0.9 and 1.2; the surface energy is untested."}, "notes": ["The cut breaks 4.6 Hg–S (2.56 Å) and 4.6 Zn–S (2.35 Å) bonds per nm², for the two new faces together.", "The slab is bare and stoichiometric. A learned potential (PET-OMat) chose its cut and starting positions, from which r²SCAN relaxed it, with its middle held. A reconstruction may have been missed.", "The values leave out spin–orbit coupling.", "The remaining notes are on the crystal's structure and ground state.", "The gap in r²SCAN is typically 20 to 30% too narrow, by our tests."], "structure": {"cell": {"a": 7.88, "b": 23.652, "c": 11.056}, "sites": [["Hg", "16b", 0.0033, 0.1707, 0], ["Zn", "8a", 0, 0, 0.4993], ["Zn", "8a", 0, 0, 0.9994], ["Zn", "16b", 0.0003, 0.165, 0.4996], ["S", "16b", 0.0012, 0.2584, 0.1338], ["S", "16b", 0.0161, 0.4207, 0.6224], ["S", "16b", 0.0174, 0.0824, 0.617]], "relaxed_in": "r²SCAN", "starting_structure": "a calculated one from the Alexandria database", "slab": {"atoms": 48, "thickness_A": 23.7, "surface_cell": {"a": 6.79, "b": 6.79, "gamma": 109.0}}}, "values": {"surface_energy_J_per_m2": 0.39, "ionisation_energy_eV": 6.16, "electron_affinity_eV": 4.71, "ionisation_energy_hse06_eV": 6.57, "electron_affinity_hse06_eV": 4.46, "gap_at_face_eV": 1.46, "tensile_surface_stress_averaged_over_directions_N_per_m": 0.0, "outer_atoms_move_out_from_slab_middle_A": {"S": {"least": 0.07, "greatest": 0.2}, "Hg": -0.36, "Zn": -0.54}}, "ground_state": {"method": "r²SCAN", "program": "dft", "energy_above_hull_meV_per_atom": 21, "magnetic_order": "none"}, "run_times": {"this_property": ["The learned potential PET-OMat, first guess at the structure, which DFT may not use (24 atoms): 9 s on 4 vCPUs (Intel Xeon).", "The learned potential PET-OMat, screening and relaxations of candidate slabs, 4 runs: from 13 s (at most 128 atoms) to 7.3 min (at most 128 atoms, 14 faces) on 16 vCPUs (AMD EPYC), summing to 11 min.", "r²SCAN relaxation in a fixed cell (24 atoms, 9 k-points, cell with vacuum, 4 steps): 68 s on 4 vCPUs (Intel Xeon 6975P-C).", "r²SCAN single point, 4 runs (24 atoms): from 19 s (4 k-points, cell with vacuum) to 32 s (9 k-points, cell with vacuum) on 4 vCPUs (AMD EPYC), summing to 1.7 min.", "r²SCAN single point, 9 runs: from 20 s (72 atoms, 2 k-points, cell with vacuum) to 4.2 min (216 atoms, 4 k-points, cell with vacuum) on 16 vCPUs (AMD EPYC), summing to 14 min.", "r²SCAN relaxation in a fixed cell, 5 runs (cell with vacuum): from 42 s (48 atoms, 9 k-points, 5 steps) to 2.1 min (120 atoms, 4 k-points, 6 steps) on 16 vCPUs (AMD EPYC), summing to 7.3 min.", "r²SCAN single point with band energies, 3 runs (cell with vacuum): from 54 s (48 atoms, 9 k-points, bands at 20 k-points) to 17 min (216 atoms, 4 k-points, bands at 14 k-points) on 16 vCPUs (AMD EPYC), summing to 22 min.", "r²SCAN single point with band energies, 2 runs (24 atoms, bands at 1 k-point): 19 s (15 k-points) and 22 s (32 k-points) on 4 vCPUs (AMD EPYC).", "HSE06 single point (24 atoms, 32 k-points): 36 s on 32 vCPUs (AMD EPYC).", "HSE06 single point, 3 runs (cell with vacuum): from 20 s (24 atoms, 4 k-points) to 3.8 min (144 atoms, 1 k-point) on 16 vCPUs (AMD EPYC), summing to 6.0 min.", "Together these used 17 vCPU-hours.", "These runs were for 3 cuts of its faces together."]}}